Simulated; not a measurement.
{"formula": "Ba2GeO4", "space_group": "P2_1/c", "property": "electric field gradients and quadrupole couplings", "method": {"name": "r²SCAN", "program": "dft", "known_error": "In our tests on 74 crystals, 83 quadrupole couplings of various elements lay typically 10% from the measured ones, and within 25% four times in five, though small ones can be far off."}, "notes": ["The gradients are for atoms at rest. Vzz is the tensor's principal value of largest size. A coupling is the size of eQVzz/h, for the isotope's tabulated quadrupole moment Q (Stone, IAEA, INDC(NDS)-0833, 2021). A site's number counts its element's sites in the structure's order.", "The remaining notes are on the crystal's structure and ground state.", "The gap in r²SCAN is typically 20 to 30% too narrow, by our tests."], "caution": "Some of these results are doubtful; see the notes after them.", "values": {"sites": {"Ba1": {"Vzz_1e21_V_per_m2": -15.5, "asymmetry": 0.65, "isotope": "137Ba", "quadrupole_coupling_size_MHz": 88.2, "highest_NQR_line_MHz": 47.2}, "Ba2": {"Vzz_1e21_V_per_m2": 15.0, "asymmetry": 0.36, "isotope": "137Ba", "quadrupole_coupling_size_MHz": 85.6, "highest_NQR_line_MHz": 43.7}, "Ba3": {"Vzz_1e21_V_per_m2": 12.8, "asymmetry": 0.9, "isotope": "137Ba", "quadrupole_coupling_size_MHz": 73.2, "highest_NQR_line_MHz": 41.2}, "Ba4": {"Vzz_1e21_V_per_m2": 13.8, "asymmetry": 0.48, "isotope": "137Ba", "quadrupole_coupling_size_MHz": 78.6, "highest_NQR_line_MHz": 40.8}, "Ge1": {"Vzz_1e21_V_per_m2": 2.81, "asymmetry": 0.22, "isotope": "73Ge", "quadrupole_coupling_size_MHz": 13.3, "highest_NQR_line_MHz": 2.21}, "Ge2": {"Vzz_1e21_V_per_m2": -2.24, "asymmetry": 0.77, "isotope": "73Ge", "quadrupole_coupling_size_MHz": 10.6, "highest_NQR_line_MHz": 1.68}, "O1": {"Vzz_1e21_V_per_m2": 7.73, "asymmetry": 0.1, "Vzz_axis": "towards a neighbouring Ge", "isotope": "17O", "quadrupole_coupling_size_MHz": 4.78, "highest_NQR_line_MHz": 1.43}, "O2": {"Vzz_1e21_V_per_m2": 7.9, "asymmetry": 0.07, "Vzz_axis": "towards a neighbouring Ge", "isotope": "17O", "quadrupole_coupling_size_MHz": 4.89, "highest_NQR_line_MHz": 1.47}, "O3": {"Vzz_1e21_V_per_m2": 7.95, "asymmetry": 0.01, "Vzz_axis": "towards a neighbouring Ge", "isotope": "17O", "quadrupole_coupling_size_MHz": 4.92, "highest_NQR_line_MHz": 1.48}, "O4": {"Vzz_1e21_V_per_m2": 8.15, "asymmetry": 0.16, "Vzz_axis": "towards a neighbouring Ge", "isotope": "17O", "quadrupole_coupling_size_MHz": 5.05, "highest_NQR_line_MHz": 1.51}, "O5": {"Vzz_1e21_V_per_m2": 8.04, "asymmetry": 0.07, "Vzz_axis": "towards a neighbouring Ge", "isotope": "17O", "quadrupole_coupling_size_MHz": 4.97, "highest_NQR_line_MHz": 1.49}, "O6": {"Vzz_1e21_V_per_m2": 7.72, "asymmetry": 0.06, "Vzz_axis": "towards a neighbouring Ge", "isotope": "17O", "quadrupole_coupling_size_MHz": 4.78, "highest_NQR_line_MHz": 1.43}, "O7": {"Vzz_1e21_V_per_m2": 8.4, "asymmetry": 0.17, "Vzz_axis": "towards a neighbouring Ge", "isotope": "17O", "quadrupole_coupling_size_MHz": 5.2, "highest_NQR_line_MHz": 1.55}, "O8": {"Vzz_1e21_V_per_m2": 8.26, "asymmetry": 0.21, "Vzz_axis": "towards a neighbouring Ge", "isotope": "17O", "quadrupole_coupling_size_MHz": 5.12, "highest_NQR_line_MHz": 1.52}}}, "structure": {"cell": {"a": 9.049, "b": 11.055, "c": 11.087, "beta": 95.42}, "sites": [["Ba", "4e", 0.0786, 0.0722, 0.2946], ["Ba", "4e", 0.1908, 0.0818, 0.9307], ["Ba", "4e", 0.3387, 0.0835, 0.5885], ["Ba", "4e", 0.366, 0.7077, 0.5697], ["Ge", "4e", 0.0267, 0.702, 0.9253], ["Ge", "4e", 0.4449, 0.0748, 0.2004], ["O", "4e", 0.0591, 0.1434, 0.7124], ["O", "4e", 0.0881, 0.647, 0.4125], ["O", "4e", 0.1185, 0.2043, 0.4788], ["O", "4e", 0.17, 0.6077, 0.9906], ["O", "4e", 0.2721, 0.0064, 0.1527], ["O", "4e", 0.4231, 0.0392, 0.8216], ["O", "4e", 0.4541, 0.1081, 0.3574], ["O", "4e", 0.4673, 0.2013, 0.1081]], "relaxed_in": "r²SCAN", "starting_structure": "a calculated one from the Materials Project"}, "ground_state": {"method": "r²SCAN", "program": "dft", "energy_above_hull_meV_per_atom": 56, "magnetic_order": "none"}, "notes_on_the_results": {"notes": ["By Löwdin's projections, O4's p orbital along the axis of Vzz holds 1.54 electrons, and the two across it 1.75 each on average; O7's p orbital along the axis of Vzz holds 1.54 electrons, and the two across it 1.75 each on average; O8's p orbital along the axis of Vzz holds 1.54 electrons, and the two across it 1.75 each on average. These counts move charge from anions to cations, so they compare only between sites with like neighbours, and to about 0.03 electron. In our tests such counts followed large changes of a gradient, but not always those of about 10%.", "Where the asymmetry is near 1, Vzz's sign and axis say little.", "The remaining notes are on the crystal's structure and ground state.", "The crystal lies 56 meV per atom above another structure of this formula, one from the Materials Project in space group P2_1/c too but with its atoms arranged differently."]}, "run_times": {"this_property": ["r²SCAN single point with electric field gradients (56 atoms, 36 k-points): 48 s on 16 vCPUs (AMD EPYC).", "r²SCAN single point (56 atoms, 36 k-points): 63 s on 16 vCPUs (AMD EPYC).", "Together these used 30 vCPU-minutes."]}}